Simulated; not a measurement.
{"formula": "LaYS3", "space_group": "Pnma", "property": "electric field gradients and quadrupole couplings", "method": {"name": "r²SCAN", "program": "dft", "known_error": "In our tests on 74 crystals, 83 quadrupole couplings of various elements lay typically 10% from the measured ones, and within 25% four times in five, though small ones can be far off."}, "notes": ["The gradients are for atoms at rest. Vzz is the tensor's principal value of largest size. A coupling is the size of eQVzz/h, for the isotope's tabulated quadrupole moment Q (Stone, IAEA, INDC(NDS)-0833, 2021). A site's number counts its element's sites in the structure's order.", "The remaining notes are on the crystal's structure and ground state.", "The gap in r²SCAN is typically 20 to 30% too narrow, by our tests."], "caution": "The crystal's structure or ground state is in some doubt; see the notes after the results.", "values": {"sites": {"La": {"Vzz_1e21_V_per_m2": -8.24, "asymmetry": 0.19, "Vzz_axis": "along b", "isotope": "139La", "quadrupole_coupling_size_MHz": 41.0, "highest_NQR_line_MHz": 8.77}, "Y": {"Vzz_1e21_V_per_m2": 2.91, "asymmetry": 0.79}, "S1": {"Vzz_1e21_V_per_m2": -2.88, "asymmetry": 0.19, "isotope": "33S", "quadrupole_coupling_size_MHz": 4.83, "highest_NQR_line_MHz": 2.43}, "S2": {"Vzz_1e21_V_per_m2": 2.47, "asymmetry": 0.66, "isotope": "33S", "quadrupole_coupling_size_MHz": 4.15, "highest_NQR_line_MHz": 2.22}, "S3": {"Vzz_1e21_V_per_m2": -2.29, "asymmetry": 0.67, "isotope": "33S", "quadrupole_coupling_size_MHz": 3.84, "highest_NQR_line_MHz": 2.06}}}, "structure": {"cell": {"a": 7.493, "b": 4.056, "c": 15.453}, "sites": [["La", "4c", 0.1425, 0.25, 0.1999], ["Y", "4c", 0.2716, 0.25, 0.9565], ["S", "4c", 0.0127, 0.25, 0.3961], ["S", "4c", 0.1517, 0.25, 0.7851], ["S", "4c", 0.372, 0.25, 0.5599]], "relaxed_in": "r²SCAN", "starting_structure": "a calculated one from the Alexandria database"}, "ground_state": {"method": "r²SCAN", "program": "dft", "energy_above_hull_meV_per_atom": 8, "magnetic_order": "none"}, "notes_on_the_results": {"notes": ["The remaining notes are on the crystal's structure and ground state.", "The crystal lies 8 meV per atom above another structure of this formula, one from the Materials Project in space group P2_1/m."]}, "run_times": {"this_property": ["r²SCAN single point with electric field gradients (20 atoms, 80 k-points): 24 s on 4 vCPUs (AMD EPYC)."]}}